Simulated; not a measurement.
{"formula": "PbHfGeO5", "space_group": "C2/c", "property": "spin–orbit splittings at the band edges", "method": {"name": "r²SCAN with spin–orbit coupling", "program": "dft", "known_error": "In our tests on 11 semiconductors with no atom heavier than tellurium, r²SCAN's split-off energies were typically 5% under the measured ones (in Carrier and Wei, arXiv:cond-mat/0403409), while its gaps are usually too narrow, and its spin splittings have had only one test against measurement (Sakano et al., arXiv:1205.3005)."}, "notes": ["The bands, and so the gap, were made self-consistent with spin–orbit coupling, with no atom moved.", "The crystal has an inversion, which with time reversal keeps every level twofold, so no band's spins are split.", "Coordinates of k are in the reciprocal axes of the conventional cell.", "The remaining notes are on the crystal's structure and ground state.", "The gap in r²SCAN is typically 20 to 30% too narrow, by our tests.", "With spin–orbit coupling a gap in r²SCAN is usually too narrow, so it needn't be nearer the real one than the gap without."], "values": {"r²SCAN_gap_without_the_coupling_eV": 3.55, "r²SCAN_gap_with_the_coupling_eV": 3.27, "valence_top_at": "Γ", "conduction_bottom_at": "near k = (0.37, 0.23, −0.44)", "valence_spin_splitting_meV": 0, "valence_spin_splitting_coefficient_α_eV_Å": 0, "conduction_spin_splitting_meV": 0, "conduction_spin_splitting_coefficient_α_eV_Å": 0}, "structure": {"cell": {"a": 7.032, "b": 9.385, "c": 7.572, "beta": 114.18}, "sites": [["Pb", "4e", 0, 0.3213, 0.25], ["Hf", "4a", 0, 0, 0], ["Ge", "4e", 0, 0.6828, 0.25], ["O", "4e", 0, 0.0743, 0.25], ["O", "8f", 0.0988, 0.208, 0.6154], ["O", "8f", 0.193, 0.4279, 0.9126]], "relaxed_in": "r²SCAN", "starting_structure": "a calculated one from the Alexandria database"}, "ground_state": {"method": "r²SCAN", "program": "dft", "energy_above_hull_meV_per_atom": 12, "magnetic_order": "none"}, "notes_on_the_results": {"notes": ["Without the coupling, neither edge is a threefold level that lies clear of the other bands, so no split-off energy is given."]}, "run_times": {"this_property": ["r²SCAN+SOC single point with band energies (16 atoms, 45 k-points, with a search for the band edges over many further k-points): 26 s on 16 vCPUs (Intel Xeon)."]}}